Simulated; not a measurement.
{"material": "amorphous SiO₂/largely crystalline HfO₂ with an oxide layer of 75% Ti and 25% Ta", "family": "dipole layers between amorphous silica and largely crystalline hafnia", "design": {"dopant": "Ti", "codopant": "Ta", "share": 25}, "added_cations_1e14_per_cm2": {"Ta": 1.81, "Ti": 5.44}, "method": "Learned potentials made this structure. NEP89 quenched the two films, and PET-MAD relaxed them, and then, with every mass set to 25 u, melted the middle of the stack at 5000 K, held it at 3200 K for 4.5 ps, cooled it to 1400 K in 9 ps and then to 100 K, and relaxed it. r²SCAN at 500 eV (PAW, Γ point, dipole correction) then relaxed it for up to 12 steps, towards 0.12 eV/Å. Atoms tagged 0 stayed where the potentials put them, and those tagged 2 moved as one body. The undoped stacks' and crystalline oxides' values were calculated beforehand in the DFT code, with the same PAW files. A threshold shift is the vacuum step of a blank, which is the same stack with a layer of HfO₂, less this stack's.", "check_against_measurements": "This method missed its check: for six elements, differences between mean shifts were 0.32 V off, where 0.25 was allowed and predicting no change gives 0.44. That supports a large change's direction, and not its size. The other quantities are unchecked. Measured with Ti alone, in other stacks: about +0.25 V for 1 nm of its oxide (Maeng et al., Applied Physics Letters 96, 082905, 2010).", "limits": "There is no silicon channel, gate metal or fixed charge, and the layer was put at the interface by hand. The potentials have no explicit long-range electrostatics. PET-MAD's energies favour large dipoles more than r²SCAN's do, so it probably exaggerates differences between layers. The slab's free faces can set its gap. The melt's height is fixed by an assumed volume for each oxide, which the added thickness mostly repeats.", "note": "This is one small glass. Its step scatters from glass to glass by 0.6 to 1.2 V, depending on the layer, so only the mean of many is a prediction. A state's shares are as the DFT code divides it among the atoms, and another division would give other shares.", "zero_of_the_shifts": "The blank only adds HfO₂ to HfO₂, which should shift nothing, yet its vacuum step lies 0.26 ± 0.05 V from that of the stack with no layer, for an unknown cause. So the zero of these shifts is unsure by about that much, and those from the blank were mostly more negative than the measured ones.", "threshold_shift_of_all_cells_V": {"mean": -0.002, "standard_error": 0.066, "cells": 128, "mean_from_the_stack_with_no_layer": 0.263}, "r2SCAN": {"vacuum_step_hafnia_less_silica_eV": -1.718, "slab_gap_eV": 3.474, "highest_filled_state_shares": {"O": 0.96, "Si": 0.03, "Hf": 0.0, "Ta": 0.0, "Ti": 0.01}, "lowest_empty_state_shares": {"O": 0.23, "Si": 0.01, "Hf": 0.02, "Ta": 0.06, "Ti": 0.68}, "threshold_shift_V": -0.209, "largest_force_left_eV_per_angstrom": 0.098, "dopants": {"Ta": {"effective_coordination_number": 5.44, "oxygen_bond_angstrom": 1.971, "share_of_its_oxygens_on_Si": 0.17, "share_of_its_oxygens_on_Hf": 0.67}, "Ti": {"effective_coordination_number": 4.32, "oxygen_bond_angstrom": 1.862, "share_of_its_oxygens_on_Si": 0.36, "share_of_its_oxygens_on_Hf": 0.45}}, "Si_O_Si_bridges": 43, "oxygens_on_one_Si": 10, "O_O_bonds": 0}, "structure_from_the_learned_potentials": {"cell_angstrom": [10.5, 10.5, 29.0], "elements": "O O O O Si O O Si Si Si O O Si O O O O Si Si O O O O O Si Si O Si O O O O O Si Si Si O Si Si Si Si O O O O O O Si O O O O O O O O O O Si Si Si O O Si O O Si O O O Si O O O O O Hf O O Hf O O O O Hf O O O O O O O Hf O Hf O Hf O O Hf O O Hf Hf Hf Hf O Hf Hf O O Hf O O Hf O O O O O O Hf Hf O Hf O O O O O Hf Hf Hf O O Hf O Hf O O Hf O O O Ta O O O Ti O O Ta Ti O O O Ti Ti O O O O Ti O O Ti O O O", "tags": "1011010000011000100100010110010101111111100011011001010111101110100100012111122221221221111122111222111211122112121221212111211212122222122112221111111111111111111111111", "positions_angstrom": [[2.033, 7.033, 10.661], [8.428, 9.501, 7.395], [1.429, 2.398, 9.44], [6.805, 1.53, 14.625], [6.46, 1.243, 5.919], [5.85, 4.28, 12.933], [7.334, 5.438, 5.636], [0.918, 10.482, 6.433], [5.293, 10.36, 8.164], [8.407, 6.592, 6.094], [3.147, 2.494, 6.002], [8.286, 4.702, 12.083], [6.132, 9.008, 10.562], [2.041, 4.934, 5.972], [6.105, 4.55, 7.886], [6.341, 0.931, 7.511], [5.35, 10.366, 9.811], [0.314, 2.493, 8.246], [7.405, 8.448, 8.091], [1.696, 10.328, 9.971], [0.814, 1.424, 7.156], [8.409, 8.034, 5.264], [5.873, 8.886, 7.702], [4.637, 5.306, 10.003], [0.693, 5.272, 6.84], [3.103, 9.701, 13.889], [2.005, 0.251, 14.555], [3.574, 0.929, 6.047], [9.287, 2.164, 8.639], [5.422, 2.841, 9.689], [3.861, 0.274, 7.523], [3.744, 1.427, 10.702], [2.281, 0.068, 5.535], [0.435, 9.616, 9.215], [2.549, 7.434, 12.163], [9.823, 5.22, 12.036], [3.178, 8.641, 15.125], [0.781, 6.674, 9.65], [8.785, 1.341, 9.953], [6.991, 5.407, 12.739], [2.155, 1.326, 10.485], [7.872, 6.982, 7.586], [10.147, 10.115, 5.484], [5.003, 0.852, 5.249], [6.519, 9.473, 12.02], [0.023, 8.096, 9.584], [0.218, 3.897, 7.505], [5.503, 1.544, 10.662], [1.457, 1.686, 11.917], [9.927, 5.966, 6.069], [1.153, 6.205, 8.068], [4.936, 7.951, 10.335], [7.592, 0.254, 5.258], [1.627, 7.093, 13.431], [3.555, 4.084, 8.013], [7.216, 1.236, 10.24], [3.914, 6.562, 12.275], [6.452, 6.425, 11.61], [0.03, 2.342, 12.316], [6.264, 4.364, 6.254], [4.95, 6.48, 11.036], [9.619, 10.442, 9.713], [10.349, 5.639, 10.53], [4.898, 4.13, 8.926], [9.432, 2.172, 11.169], [6.743, 2.852, 5.804], [3.355, 4.049, 6.387], [0.205, 3.954, 12.574], [0.94, 9.397, 7.637], [4.732, 4.597, 5.698], [8.635, 9.6, 5.786], [7.425, 8.585, 9.699], [4.574, 9.429, 21.936], [8.881, 9.368, 18.176], [10.382, 9.234, 14.463], [6.058, 4.326, 18.995], [0.354, 4.05, 16.645], [7.343, 0.683, 23.695], [2.045, 9.427, 21.73], [0.803, 2.429, 23.318], [7.343, 7.685, 23.707], [8.471, 6.052, 18.026], [7.343, 4.178, 23.702], [4.9, 4.183, 23.744], [4.63, 0.644, 18.34], [4.9, 7.677, 23.747], [4.579, 2.431, 21.931], [8.519, 7.686, 20.1], [8.536, 0.677, 20.03], [8.353, 4.124, 20.194], [2.591, 4.204, 20.125], [3.14, 9.198, 17.975], [6.048, 2.43, 23.324], [9.822, 9.429, 21.939], [4.654, 3.975, 17.462], [6.845, 9.094, 14.709], [7.092, 2.505, 19.608], [4.901, 0.682, 23.747], [7.294, 5.938, 21.746], [6.047, 9.429, 23.328], [9.72, 6.501, 13.062], [3.296, 7.694, 20.047], [9.771, 0.805, 18.227], [0.798, 5.93, 23.32], [2.041, 2.316, 19.591], [1.939, 9.353, 19.707], [0.684, 0.067, 16.867], [3.46, 7.68, 22.215], [6.043, 5.93, 23.328], [0.678, 5.52, 18.134], [0.767, 0.48, 19.603], [8.707, 7.681, 22.229], [5.913, 3.641, 15.729], [7.293, 9.431, 21.742], [7.395, 5.851, 19.617], [4.577, 5.932, 21.928], [10.155, 4.183, 23.749], [0.585, 2.647, 18.264], [2.096, 7.683, 23.694], [6.027, 0.76, 19.869], [9.823, 5.933, 21.934], [2.106, 6.007, 19.44], [7.312, 9.418, 19.584], [3.277, 0.552, 20.002], [3.463, 4.181, 22.212], [8.865, 3.736, 16.023], [3.822, 2.58, 18.656], [2.05, 2.432, 21.73], [3.745, 5.837, 18.136], [2.096, 4.177, 23.687], [4.744, 7.689, 18.184], [3.465, 0.68, 22.213], [8.711, 4.182, 22.227], [10.156, 0.681, 23.747], [9.826, 2.433, 21.935], [0.802, 9.427, 23.319], [0.766, 7.788, 19.385], [8.713, 0.681, 22.224], [2.096, 0.678, 23.683], [3.751, 2.634, 14.121], [9.806, 7.469, 17.937], [2.047, 5.936, 21.734], [10.154, 7.678, 23.751], [7.298, 2.436, 21.741], [0.11, 7.235, 14.594], [0.473, 5.584, 15.404], [8.899, 0.952, 16.119], [3.451, 0.888, 16.632], [10.406, 0.495, 14.986], [6.053, 7.474, 19.607], [8.958, 7.448, 15.875], [7.566, 2.442, 16.262], [2.663, 2.119, 15.51], [5.898, 7.034, 16.691], [0.843, 2.401, 15.491], [2.836, 9.038, 12.428], [5.487, 2.815, 13.869], [6.287, 10.41, 13.597], [7.13, 6.192, 14.142], [2.827, 3.702, 16.501], [4.544, 10.417, 13.851], [9.934, 1.46, 13.542], [2.068, 9.404, 16.388], [5.784, 1.619, 12.286], [6.026, 2.068, 17.607], [7.159, 7.438, 15.432], [8.389, 2.331, 18.095], [0.949, 7.952, 16.566], [5.826, 9.498, 18.073]]}, "structure_after_r2SCAN": {"cell_angstrom": [10.5, 10.5, 29.0], "elements": "O O O O Si O O Si Si Si O O Si O O O O Si Si O O O O O Si Si O Si O O O O O Si Si Si O Si Si Si Si O O O O O O Si O O O O O O O O O O Si Si Si O O Si O O Si O O O Si O O O O O Hf O O Hf O O O O Hf O O O O O O O Hf O Hf O Hf O O Hf O O Hf Hf Hf Hf O Hf Hf O O Hf O O Hf O O O O O O Hf Hf O Hf O O O O O Hf Hf Hf O O Hf O Hf O O Hf O O O Ta O O O Ti O O Ta Ti O O O Ti Ti O O O O Ti O O Ti O O O", "tags": "1011010000011000100100010110010101111111100011011001010111101110100100012111122221221221111122111222111211122112121221212111211212122222122112221111111111111111111111111", "positions_angstrom": [[2.084, 6.773, 10.664], [8.428, 9.501, 7.395], [1.425, 2.38, 9.444], [6.945, 1.26, 14.492], [6.46, 1.243, 5.919], [5.882, 4.115, 12.904], [7.334, 5.438, 5.636], [0.918, 10.482, 6.433], [5.293, 10.36, 8.164], [8.407, 6.592, 6.094], [3.147, 2.494, 6.002], [8.317, 4.494, 11.968], [6.175, 8.975, 10.54], [2.041, 4.934, 5.972], [6.105, 4.55, 7.886], [6.341, 0.931, 7.511], [5.373, 10.319, 9.811], [0.314, 2.493, 8.246], [7.405, 8.448, 8.091], [1.743, 10.294, 9.939], [0.814, 1.424, 7.156], [8.409, 8.034, 5.264], [5.873, 8.886, 7.702], [4.601, 5.322, 9.952], [0.693, 5.272, 6.84], [3.189, 9.423, 13.778], [2.098, -0.048, 14.434], [3.574, 0.929, 6.047], [9.287, 2.164, 8.639], [5.468, 2.877, 9.728], [3.861, 0.274, 7.523], [3.781, 1.41, 10.609], [2.281, 0.068, 5.535], [0.476, 9.566, 9.218], [2.599, 7.164, 12.153], [9.854, 5.006, 11.952], [3.291, 8.328, 14.983], [0.806, 6.579, 9.657], [8.8, 1.272, 9.91], [7.037, 5.211, 12.623], [2.193, 1.291, 10.439], [7.872, 6.982, 7.586], [10.147, 10.115, 5.484], [5.003, 0.852, 5.249], [6.671, 9.344, 11.991], [0.136, 8.047, 9.662], [0.218, 3.897, 7.505], [5.533, 1.521, 10.625], [1.529, 1.573, 11.898], [9.927, 5.966, 6.069], [1.153, 6.205, 8.068], [4.981, 7.916, 10.374], [7.592, 0.254, 5.258], [1.744, 6.721, 13.435], [3.555, 4.084, 8.013], [7.228, 1.191, 10.18], [4.03, 6.421, 12.282], [6.532, 6.258, 11.508], [0.074, 2.146, 12.302], [6.264, 4.364, 6.254], [5.018, 6.423, 11.011], [9.638, 10.381, 9.653], [10.358, 5.499, 10.465], [4.898, 4.13, 8.926], [9.458, 2.01, 11.173], [6.743, 2.852, 5.804], [3.355, 4.049, 6.387], [0.224, 3.762, 12.545], [0.94, 9.397, 7.637], [4.732, 4.597, 5.698], [8.635, 9.6, 5.786], [7.463, 8.548, 9.688], [4.763, 8.865, 21.818], [9.055, 8.872, 18.079], [10.494, 8.87, 14.374], [6.235, 3.797, 18.902], [0.502, 3.624, 16.579], [7.532, 0.119, 23.578], [2.234, 8.863, 21.612], [0.992, 1.866, 23.2], [7.532, 7.121, 23.589], [8.675, 5.506, 17.896], [7.532, 3.614, 23.584], [5.089, 3.619, 23.626], [4.803, 0.128, 18.217], [5.088, 7.113, 23.629], [4.767, 1.868, 21.813], [8.738, 7.13, 19.96], [8.722, 0.144, 19.932], [8.542, 3.576, 20.078], [2.765, 3.66, 20.0], [3.317, 8.694, 17.862], [6.237, 1.866, 23.206], [10.01, 8.865, 21.821], [4.801, 3.491, 17.392], [6.913, 8.845, 14.722], [7.248, 1.974, 19.511], [5.09, 0.118, 23.629], [7.483, 5.374, 21.628], [6.236, 8.865, 23.21], [9.793, 6.26, 13.003], [3.498, 7.164, 19.937], [9.935, 0.322, 18.116], [0.987, 5.366, 23.202], [2.214, 1.781, 19.466], [2.128, 8.82, 19.6], [0.82, -0.332, 16.707], [3.649, 7.116, 22.097], [6.231, 5.367, 23.21], [0.871, 5.042, 18.065], [0.958, -0.067, 19.442], [8.896, 7.117, 22.111], [6.066, 3.276, 15.71], [7.482, 8.867, 21.624], [7.598, 5.301, 19.49], [4.766, 5.368, 21.81], [10.344, 3.62, 23.631], [0.724, 2.157, 18.186], [2.285, 7.119, 23.576], [6.206, 0.221, 19.751], [10.012, 5.369, 21.816], [2.309, 5.478, 19.351], [7.495, 8.893, 19.46], [3.465, 0.007, 19.894], [3.652, 3.617, 22.094], [9.024, 3.295, 15.983], [4.018, 2.046, 18.581], [2.239, 1.868, 21.612], [3.944, 5.327, 18.05], [2.285, 3.613, 23.569], [4.921, 7.191, 18.088], [3.654, 0.116, 22.095], [8.9, 3.618, 22.109], [10.345, 0.117, 23.629], [10.014, 1.87, 21.817], [0.99, 8.863, 23.202], [0.96, 7.262, 19.304], [8.902, 0.117, 22.106], [2.285, 0.114, 23.566], [3.878, 2.351, 14.128], [9.97, 6.964, 17.881], [2.236, 5.372, 21.616], [10.343, 7.114, 23.633], [7.487, 1.872, 21.623], [0.207, 6.873, 14.558], [0.508, 5.202, 15.374], [9.009, 0.505, 16.002], [3.54, 0.414, 16.553], [10.527, 0.126, 14.865], [6.268, 6.937, 19.465], [9.062, 7.098, 15.83], [7.723, 2.017, 16.186], [2.777, 1.707, 15.445], [6.03, 6.584, 16.56], [0.968, 2.019, 15.393], [2.808, 8.779, 12.352], [5.598, 2.598, 13.807], [6.389, 10.144, 13.594], [7.247, 6.0, 14.011], [2.921, 3.238, 16.518], [4.622, 10.144, 13.737], [10.016, 1.178, 13.481], [2.222, 9.007, 16.301], [5.801, 1.474, 12.245], [6.182, 1.543, 17.476], [7.276, 7.152, 15.367], [8.54, 1.823, 18.014], [1.098, 7.548, 16.482], [6.008, 8.979, 17.967]]}, "run_times": ["melt and quench of 2 cells with the learned potential PET-MAD, 64 runs (169 atoms): 2,321 to 8,262 s each on 4 vCPUs (AMD EPYC, Intel Xeon).", "r²SCAN relaxation, 128 runs (169 atoms): 108 to 1,834 s each on 16 vCPUs (AMD EPYC, Intel Xeon).", "HSE06 single point, 4 runs (169 atoms): 456 to 996 s each on 16 vCPUs (AMD EPYC, Intel Xeon)."]}